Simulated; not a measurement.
{"formula": "HfRuSi2", "space_group": "Immm", "property": "optical response and colour of a metal", "method": {"name": "r²SCAN", "program": "dft", "known_error": "In our tests on 21 metals, its reflectance near 633 nm missed the measured one by 4 percentage points in the median, but by 19 to 28 in copper, TiN and AuAl₂, and in an earlier test by 38 in VN."}, "notes": ["The spectrum is that of independent particles, without local fields or spin–orbit coupling. The free electrons' damping isn't calculated, but taken as 0.1 eV. The transitions between bands are smeared by 0.1 eV, and their lifetimes, which would smooth peaks and dips, are left out.", "A reflectance is a flat surface's at normal incidence, and the colour is that of its mirror reflection in daylight. They and ε are means over polarisations. The film is free-standing and has that mean ε, and the sunlight is AM1.5G. The sphere is far smaller than the wavelength, and a value for a range is a mean over photon energy. The dip is the lowest clear local minimum from 390 to 750 nm, and its place is only rough.", "The lowest plasmon is taken as the first energy at which ε₁ rises through zero with an ε₂ under 2, or under 5 if that zero is sharp. The strongest peak of energy loss can lie far higher. Over 8 eV ε₁ often grazes zero, so the plasmon can be many eV wide, and another zero could have counted. Its energy hasn't been tested against measurement."], "values": {"unscreened_plasma_energy_of_free_electrons_eV": 2.37, "least_unscreened_plasma_energy_over_polarisations_eV": 1.79, "polarisation_of_plasmon_and_onset": "along b", "lowest_plasmon_eV": 20.44, "interband_onset_eV": null, "reflectance_percent": {"450 nm": 40, "550 nm": 43, "633 nm": 45, "650 nm": 45}, "permittivity_at_633_nm": {"ε1": 5.5, "ε2": 15}, "dip_in_reflectance": {"wavelength_nm": 450, "reflectance_percent": 40}, "interband_ε2": {"0.5 eV": 70, "0.75 eV": 44, "1 eV": 35, "1.25 eV": 24, "1.5 eV": 19, "2 eV": 16, "3 eV": 14, "5 eV": 12}, "colour_CIELAB": {"L*": 72, "a*": 1, "b*": 3, "C*": 4}, "sunlight_absorbed_by_an_opaque_piece_percent": 48, "daylight_through_a_10_nm_film_percent": 30, "width_of_hyperbolic_range_eV": 0.0, "absorption_of_a_small_sphere_in_water_um2_per_um3": {"400 to 700 nm": 13, "700 to 1350 nm": 5.9}, "mean_interband_ε2_from_800_to_2500_nm": 36}, "structure": {"cell": {"a": 5.376, "b": 7.769, "c": 17.282}, "sites": [["Hf", "4i", 0, 0, 0.1393], ["Hf", "8l", 0, 0.2584, 0.4054], ["Ru", "4g", 0, 0.2549, 0], ["Ru", "8k", 0.25, 0.25, 0.25], ["Si", "4e", 0.2684, 0, 0], ["Si", "4f", 0.277, 0.5, 0], ["Si", "4i", 0, 0, 0.2986], ["Si", "4j", 0.5, 0, 0.2072], ["Si", "8l", 0, 0.3512, 0.138]], "relaxed_in": "r²SCAN", "starting_structure": "a guess, made by putting other elements into another crystal's structure, and relaxing or resizing it with learned potentials"}, "ground_state": {"method": "r²SCAN", "program": "dft", "energy_above_hull_meV_per_atom": 31, "magnetic_order": "none"}, "notes_on_the_results": {"notes": ["The free electrons' plasma energy is 2.37 eV (1.8 along a, 3.2 along b and 1.8 along c). The plasmon is given for light polarised along b, where the crystal conducts best. That polarisation's ε₁ first rises through zero at 1.84 eV, but with an ε₂ of 13 that is too damped to count as a plasmon. The lowest zero that is sharp, or has little loss, is the plasmon at 20.44 eV.", "Up to 8 eV, the mean ε₂ of the transitions between bands has a local peak of 16 at 3.4 eV. For light polarised along b, the ε₂ of the transitions between bands is already over 1 at 0.3 eV, the lowest energy that is looked at, so no onset is given. A clear window, in which it stays under 1 just above the plasmon, is looked for only where the plasmon lies under 5 eV.", "The absorption of a small sphere of it in water has no strong, clear peak between 0.5 and 5 eV, but rises to 37 μm² per μm³ by 5 eV. The sphere's plasmon needs ε₁ near −3.5 and a small ε₂.", "From 0.33 eV to 1.83 eV, ε₁ is negative for one polarisation and positive for another, and that is the widest of several such stretches. But to count as hyperbolic it has to be larger in size than ε₂ in both, and no such range is 0.05 eV wide. Within that stretch it comes nearest at 1.49 eV, where ε is 9.2 + 16i along a, −9.9 + 18i along b and 1.2 + 23i along c."]}, "run_times": {"this_property": ["r²SCAN single point with independent-particle optics (24 atoms, 200 k-points, 100-point k-mesh for the optics, 321 bands, k·p interpolation between the k-points): 3.0 min on 16 vCPUs (Intel Xeon)."]}}